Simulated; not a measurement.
{"formula": "CaMg2Cu9", "space_group": "P6_3/mmc", "property": "electric field gradients and quadrupole couplings", "method": {"name": "r²SCAN", "program": "dft", "known_error": "In our tests on 74 crystals, 83 quadrupole couplings of various elements lay typically 10% from the measured ones, and within 25% four times in five, though small ones can be far off."}, "notes": ["The gradients are for atoms at rest. Vzz is the tensor's principal value of largest size. A coupling is the size of eQVzz/h, for the isotope's tabulated quadrupole moment Q (Stone, IAEA, INDC(NDS)-0833, 2021). A site's number counts its element's sites in the structure's order."], "caution": "Some of these results are doubtful; see the notes after them.", "structure": {"cell": {"a": 4.989, "c": 15.966}, "sites": [["Ca", "2c", "1/3", "2/3", 0.25], ["Mg", "4f", "1/3", "2/3", 0.0325], ["Cu", "2a", 0, 0, 0], ["Cu", "2b", 0, 0, 0.25], ["Cu", "2d", "1/3", "2/3", 0.75], ["Cu", "12k", 0.1681, 0.3362, 0.623]], "relaxed_in": "r²SCAN", "starting_structure": "a calculated one from the Open Quantum Materials Database"}, "values": {"sites": {"Ca": {"Vzz_1e21_V_per_m2": 1.69, "asymmetry": 0.0, "isotope": "43Ca", "quadrupole_coupling_size_MHz": 1.67, "highest_NQR_line_MHz": 0.357}, "Mg": {"Vzz_1e21_V_per_m2": 0.12, "asymmetry": 0.0, "isotope": "25Mg", "quadrupole_coupling_size_MHz": 0.572, "highest_NQR_line_MHz": 0.172}, "Cu1": {"Vzz_1e21_V_per_m2": -4.68, "asymmetry": 0.0, "Vzz_axis": "along c", "isotope": "63Cu", "quadrupole_coupling_size_MHz": 24.9, "highest_NQR_line_MHz": 12.5}, "Cu2": {"Vzz_1e21_V_per_m2": -4.48, "asymmetry": 0.0, "Vzz_axis": "along c", "isotope": "63Cu", "quadrupole_coupling_size_MHz": 23.8, "highest_NQR_line_MHz": 11.9}, "Cu3": {"Vzz_1e21_V_per_m2": -5.86, "asymmetry": 0.0, "Vzz_axis": "along c", "isotope": "63Cu", "quadrupole_coupling_size_MHz": 31.2, "highest_NQR_line_MHz": 15.6}, "Cu4": {"Vzz_1e21_V_per_m2": -5.03, "asymmetry": 0.35, "Vzz_axis": "at 41° to its shortest bond (to Cu)", "isotope": "63Cu", "quadrupole_coupling_size_MHz": 26.8, "highest_NQR_line_MHz": 13.6}}}, "ground_state": {"method": "r²SCAN", "program": "dft", "energy_above_hull_meV_per_atom": 0, "magnetic_order": "none"}, "notes_on_the_results": {"notes": ["By Löwdin's projections, Cu1's d orbitals hold 9.82 electrons, and dxy + dx²−y² − (dxz + dyz)/2 − dz² is +0.02, with z along the axis of Vzz; Cu3's d orbitals hold 9.79 electrons, and dxy + dx²−y² − (dxz + dyz)/2 − dz² is +0.03, with z along the axis of Vzz; Cu4's d orbitals hold 9.80 electrons, and dxy + dx²−y² − (dxz + dyz)/2 − dz² is +0.02, with z along the axis of Vzz. These counts move charge from anions to cations, so they compare only between sites with like neighbours, and to about 0.03 electron. A positive imbalance makes Vzz more positive, but uneven p orbitals, which aren't counted, often outweigh it.", "At Ca and Mg, a coarser mesh of k-points may change the gradient by up to a quarter, or by 0.04 × 10²¹ V/m² where it is small."]}, "run_times": {"this_property": ["r²SCAN single point with electric field gradients, 2 runs (24 atoms): 16 s (400 k-points) and 41 s (676 k-points) on 16 vCPUs.", "r²SCAN single point (24 atoms, 400 k-points): 52 s on 16 vCPUs (Intel Xeon).", "Together these used 29 vCPU-minutes."]}}